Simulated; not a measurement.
{"formula": "Au5Zn2Al2", "space_group": "C2/m", "property": "electric field gradients and quadrupole couplings", "method": {"name": "r²SCAN", "program": "dft", "known_error": "These runs use's own PAW data, which differ from the ground state's."}, "notes": ["The gradients are for atoms at rest. Vzz is the tensor's principal value of largest size. A coupling is the size of eQVzz/h, for the isotope's tabulated quadrupole moment Q (Stone, IAEA, INDC(NDS)-0833, 2021). A site's number counts its element's sites in the structure's order.", "Spin–orbit coupling is left out, which can move the gradients at and beside Au. In our tests it moved some heavy elements' by next to nothing, and Bi's in Bi₂Se₃ by over half."], "caution": "Some of these results are doubtful; see the notes after them.", "structure": {"cell": {"a": 13.253, "b": 4.38, "c": 5.396, "beta": 106.33}, "sites": [["Au", "2a", 0, 0, 0], ["Au", "4i", 0.1938, 0, 0.7913], ["Au", "4i", 0.401, 0, 0.5848], ["Zn", "4i", 0.4037, 0, 0.0953], ["Al", "4i", 0.1974, 0, 0.2984]], "relaxed_in": "r²SCAN", "starting_structure": "a calculated one from the Alexandria database"}, "values": {"sites": {"Au1": {"Vzz_1e21_V_per_m2": 10.0, "asymmetry": 0.4, "Vzz_axis": "at 58° to its shortest bond (to Al)", "isotope": "197Au", "quadrupole_coupling_size_MHz": 132, "highest_NQR_line_MHz": 67.9}, "Au2": {"Vzz_1e21_V_per_m2": 6.0, "asymmetry": 0.08, "Vzz_axis": "towards a neighbouring Zn", "isotope": "197Au", "quadrupole_coupling_size_MHz": 79.3, "highest_NQR_line_MHz": 39.7}, "Au3": {"Vzz_1e21_V_per_m2": -5.58, "asymmetry": 0.34, "Vzz_axis": "at 37° to its shortest bond (to Zn)", "isotope": "197Au", "quadrupole_coupling_size_MHz": 73.8, "highest_NQR_line_MHz": 37.6}, "Zn": {"Vzz_1e21_V_per_m2": 1.29, "asymmetry": 0.75, "isotope": "67Zn", "quadrupole_coupling_size_MHz": 3.81, "highest_NQR_line_MHz": 1.05}, "Al": {"Vzz_1e21_V_per_m2": 0.65, "asymmetry": 0.13, "isotope": "27Al", "quadrupole_coupling_size_MHz": 2.29, "highest_NQR_line_MHz": 0.685}}}, "ground_state": {"method": "r²SCAN", "program": "dft", "energy_above_hull_meV_per_atom": 46, "magnetic_order": "none"}, "notes_on_the_results": {"notes": ["By Löwdin's projections in the DFT code, Au1's d orbitals hold 9.73 electrons, and dxy + dx²−y² − (dxz + dyz)/2 − dz² is −0.05, with z along the axis of Vzz; Au2's d orbitals hold 9.69 electrons, and dxy + dx²−y² − (dxz + dyz)/2 − dz² is −0.06, with z along the axis of Vzz; Au3's d orbitals hold 9.71 electrons, and dxy + dx²−y² − (dxz + dyz)/2 − dz² is +0.01, with z along the axis of Vzz. These counts move charge from anions to cations, so they compare only between sites with like neighbours, and to about 0.03 electron. A positive imbalance makes Vzz more positive, but uneven p orbitals, which aren't counted, often outweigh it.", "The gradient at Au1, Au2 and Au3 is less sure than the known error says. Those of linear gold(I) were 11 to 38% too small, and those of square-planar gold(III) up to 1.9 mm/s off, most of all where the measured one is near zero.", "At Zn and Al, a coarser mesh of k-points may change the gradient by up to a quarter, or by 0.04 × 10²¹ V/m² where it is small."]}, "run_times": {"this_property": ["r²SCAN single point with electric field gradients (9 atoms, 2,646 k-points): 34 s on 16 vCPUs (Intel Xeon).", "r²SCAN single point with electric field gradients on a coarser k-mesh as a check (9 atoms, 1,500 k-points): 80 s on 4 vCPUs (Intel Xeon).", "r²SCAN single point (9 atoms, 588 k-points): 7 s on 16 vCPUs (AMD EPYC).", "Together these used 16 vCPU-minutes."]}}